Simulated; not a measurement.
{"formula": "Ba2Ca2As2O", "space_group": "I4/mmm", "property": "Seebeck coefficient against doping and temperature", "of": {"carriers": "electrons"}, "method": {"name": "Boltzmann equation at a constant relaxation time, on HSE06's bands with spin–orbit coupling, as our own script fitted them to its levels and r²SCAN's", "program": "The DFT code and BoltzTraP2 26.3.1", "known_error": "In our tests on 16 doped crystals with gaps under 1 eV in r²SCAN, it missed 66 measured coefficients by 20 μV/K in the median, and nine in ten by under 70. Our checks add no k-points between the lines that a note describes, so a value can occasionally be off by several times what they show, above all where many bands cross near an edge, as in a supercell."}, "notes": ["Each mass is that of one parabolic band with as many electrons and the same conductivity or Seebeck coefficient.", "The values without an axis are for grains of all orientations side by side.", "While one sign of carrier conducts, the coefficient depends on how the relaxation time changes with energy, and not on its length. The second set of values has scattering in proportion to the density of states, which in doped crystals missed measurements by more, nearly always falling short, and sometimes had the wrong sign.", "The highest power factor is sought among the dopings of 10¹⁷ to 10²¹ per cm³ that give the coefficient the carriers' own sign, and leave the Fermi level within 0.5 eV of the gap.", "Doping only moves the Fermi level in the static crystal's bands, which is crude at 10²¹ per cm³. Phonon drag and polarons are left out, and whether the crystal can be so doped or so heated isn't calculated."], "caution": "Some of these results are doubtful; see the notes after them.", "values": {"net_doping_per_cm3": [1e+18, 1e+19, 1e+20, 1e+21], "seebeck_coefficient_microvolt_per_K": {"300 K": [-350, -166, -51, null], "600 K": [-445, -252, -98, null], "900 K": [-497, -308, -137, null]}, "seebeck_coefficient_with_scattering_by_density_of_states_microvolt_per_K": {"300 K": [-300, -121, -16, null], "600 K": [-385, -194, -44, null], "900 K": [-434, -243, -76, null]}, "seebeck_coefficient_by_axis_microvolt_per_K": {"a": {"300 K": [-350, -166, -52, null], "600 K": [-446, -253, -100, null], "900 K": [-499, -311, -140, null]}, "c": {"300 K": [-350, -166, -38, null], "600 K": [-434, -239, -60, null], "900 K": [-467, -274, -79, null]}}, "conductivity_over_relaxation_time_1e18_per_ohm_m_s": {"300 K": [0.11, 1.0, 8.1, null], "600 K": [0.094, 0.92, 7.6, null], "900 K": [0.084, 0.82, 7.1, null]}, "conductivity_over_relaxation_time_by_axis_1e18_per_ohm_m_s": {"a": {"300 K": [0.15, 1.4, 11, null], "600 K": [0.13, 1.3, 11, null], "900 K": [0.12, 1.1, 10, null]}, "c": {"300 K": [0.024, 0.24, 1.8, null], "600 K": [0.021, 0.21, 1.5, null], "900 K": [0.017, 0.17, 1.2, null]}}, "undoped_seebeck_coefficient_microvolt_per_K": {"600 K": -102, "900 K": -106}, "undoped_seebeck_coefficient_with_scattering_by_density_of_states_microvolt_per_K": {"600 K": -268, "900 K": -240}, "undoped_seebeck_coefficient_by_axis_microvolt_per_K": {"a": {"600 K": -93, "900 K": -100}, "c": {"600 K": -233, "900 K": -195}}, "undoped_conductivity_over_relaxation_time_1e18_per_ohm_m_s": {"600 K": 0.00026, "900 K": 0.011}, "undoped_conductivity_over_relaxation_time_by_axis_1e18_per_ohm_m_s": {"a": {"600 K": 0.00036, "900 K": 0.015}, "c": {"600 K": 5.2e-05, "900 K": 0.002}}, "undoped_carriers_of_each_sign_per_cm3": {"600 K": 1500000000000000.0, "900 K": 7.6e+16}, "fermi_level_above_the_conduction_band_bottom_eV": {"300 K": [-0.04, 0.04, 0.2, null], "600 K": [-0.14, -0.01, 0.19, null], "900 K": [-0.26, -0.08, 0.16, null]}, "conductivity_mass_in_electron_masses": {"300 K": [0.27, 0.28, 0.35, null], "600 K": [0.3, 0.31, 0.37, null], "900 K": [0.34, 0.34, 0.4, null]}, "seebeck_mass_in_electron_masses": {"300 K": [0.33, 0.33, 0.37, null], "600 K": [0.34, 0.35, 0.38, null], "900 K": [0.36, 0.36, 0.39, null]}, "highest_power_factor_over_relaxation_time_1e10_W_per_m_K2_s": {"300 K": 2.9, "600 K": 7.8, "900 K": 13}, "doping_at_that_power_factor_per_cm3": {"300 K": 2e+19, "600 K": 5e+19, "900 K": 9e+19}, "seebeck_coefficient_at_that_power_factor_microvolt_per_K": {"300 K": -135, "600 K": -138, "900 K": -146}, "gap_of_these_bands_eV": 0.97}, "structure": {"cell": {"a": 4.692, "c": 16.899}, "sites": [["Ba", "4e", 0, 0, 0.1691], ["Ca", "4c", 0, 0.5, 0], ["As", "4e", 0, 0, 0.375], ["O", "2a", 0, 0, 0]], "relaxed_in": "r²SCAN+rVV10", "starting_structure": "a calculated one, made by putting other elements into a structure from the Materials Project or the Crystallography Open Database and relaxing it with the learned potential PET-OMat"}, "ground_state": {"method": "r²SCAN+rVV10", "program": "dft", "energy_above_hull_meV_per_atom": 0, "magnetic_order": "none"}, "notes_on_the_results": {"notes": ["The bands are r²SCAN's, corrected by a fit to HSE06's own levels at 45 k-points. Near the edges the fit misses a point that is left out of it by about 1 meV, on average.", "The bands have a gap of 0.97 eV, against a gap of 0.69 eV in r²SCAN with spin–orbit coupling.", "Within 0.3 eV of their bottom, the conduction bands have minima at the zone-boundary point k = (0, 0, 1) (one valley). Here k is in the reciprocal axes of the conventional cell. Valleys with a barrier of under 15 meV between them count as one. Where two bands cross, the interpolation can make the crossing look like a valley.", "The sums count the calculated bands' states within 1.2 eV of the band edges, with BoltzTraP2's limit on the Fermi function's argument (fd._FD_XMAX) set to 60. For the second set, our script finds the mean squared velocity at each energy in bins of 0.005 meV, on up to eight randomly shifted k-meshes.", "BoltzTraP2 interpolated the bands from 150 k-points that symmetry leaves distinct, and misses further points near the edges by about 1 meV. The crystal's lattice planes lie up to 8.4 Å apart, so each k-point near a band edge was put on a line of 12 across the zone, at right angles to those planes. As a check, the sums were repeated with lines of half as many, and with a Fourier series that is smoother from one line to the next, each time with other random shifts. That changes the given tables of Seebeck coefficients and conductivities by 1% or less, with a coefficient's size taken as at least 86 μV/K and at most 500.", "The undoped values hang on the gap, and the coefficient above all on the assumption that electrons and holes have the same relaxation time. At 600 and 900 K they hold only for a perfect crystal, since a real one's defects can outnumber so few carriers. At 300 K so few carriers cross the gap that they aren't given.", "A null Seebeck coefficient at one doping is where the Fermi level would lie over 0.5 eV beyond the gap, which wasn't calculated.", "The remaining notes are on the crystal's structure and ground state.", "At its size, the gap in r²SCAN+rVV10 is typically 20 to 40% too narrow, by our tests, and can be under half the real one."]}, "run_times": {"this_property": ["r²SCAN single point, 2 runs (7 atoms): 7 s (75 k-points) and 15 s (243 k-points) on 4 vCPUs (AMD EPYC).", "r²SCAN single point with band energies, 2 runs (7 atoms, 147 k-points): 10 s (bands at 3 k-points) and 18 s (bands at 66 k-points) on 4 vCPUs (AMD EPYC).", "r²SCAN+SOC single point with band energies, 3 runs (7 atoms, 100 k-points): from 9 s (bands at 43 k-points) to 16 s (bands at 28 k-points) on 16 vCPUs, summing to 37 s.", "r²SCAN+SOC single point with band energies, 3 runs (7 atoms, 100 k-points): from 18 s (bands at 3 k-points) to 19 s (bands at 4 k-points) on 4 vCPUs (Intel Xeon), summing to 55 s.", "Gaussian-process model of a hybrid's correction to the bands, 3 runs: 1 to 2 s each on 4 vCPUs (AMD EPYC), summing to 4 s.", "HSE06+SOC single point with band energies, 2 runs (7 atoms, 32 k-points, light settings): 98 s (bands at 21 k-points) and 1.7 min (bands at 16 k-points) on 16 vCPUs (Intel Xeon).", "r²SCAN+SOC single point with band energies (7 atoms, 100 k-points, bands at 75 k-points): 31 s on 16 vCPUs (Intel Xeon).", "BoltzTraP2, band interpolation and Boltzmann transport, 3 runs (7 atoms, 7 bands): from 9 s (115 irreducible k-points) to 15 s (150 irreducible k-points) on 4 vCPUs (AMD EPYC), summing to 36 s.", "BoltzTraP2, band interpolation and search for valleys (7 atoms, 7 bands, 81 irreducible k-points): 3 s on 4 vCPUs (AMD EPYC).", "Together these used 81 vCPU-minutes."]}}